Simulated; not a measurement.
{"formula": "Hf2PtZn", "space_group": "P4/mmm", "property": "electric field gradients and quadrupole couplings", "method": {"name": "r²SCAN", "program": "dft", "known_error": "These runs use's own PAW data, which differ from the ground state's."}, "notes": ["The gradients are for atoms at rest. Vzz is the tensor's principal value of largest size. A coupling is the size of eQVzz/h, for the isotope's tabulated quadrupole moment Q (Stone, IAEA, INDC(NDS)-0833, 2021).", "Spin–orbit coupling is left out, which can move the gradients at and beside Hf and Pt. In our tests it moved some heavy elements' by next to nothing, and Bi's in Bi₂Se₃ by over half.", "We haven't compared a gradient at Pt with measurement, so the known error doesn't cover it."], "caution": "Some of these results are doubtful; see the notes after them.", "structure": {"cell": {"a": 3.364, "c": 6.329}, "sites": [["Hf", "2g", 0, 0, 0.2493], ["Pt", "1c", 0.5, 0.5, 0], ["Zn", "1d", 0.5, 0.5, 0.5]], "relaxed_in": "r²SCAN", "starting_structure": "a calculated one from the Alexandria database"}, "values": {"sites": {"Hf": {"Vzz_1e21_V_per_m2": -2.49, "asymmetry": 0.0, "isotope": "177Hf", "quadrupole_coupling_size_MHz": 203, "highest_NQR_line_MHz": 43.5}, "Pt": {"Vzz_1e21_V_per_m2": -18.0, "asymmetry": 0.0, "Vzz_axis": "along c (towards a neighbouring Zn)"}, "Zn": {"Vzz_1e21_V_per_m2": 2.33, "asymmetry": 0.0, "isotope": "67Zn", "quadrupole_coupling_size_MHz": 6.89, "highest_NQR_line_MHz": 2.07}}}, "ground_state": {"method": "r²SCAN", "program": "dft", "energy_above_hull_meV_per_atom": 109, "magnetic_order": "none"}, "notes_on_the_results": {"notes": ["By Löwdin's projections in the DFT code, Pt's d orbitals hold 8.90 electrons, and dxy + dx²−y² − (dxz + dyz)/2 − dz² is −0.01, with z along the axis of Vzz. These counts move charge from anions to cations, so they compare only between sites with like neighbours, and to about 0.03 electron. A positive imbalance makes Vzz more positive, but uneven p orbitals, which aren't counted, often outweigh it.", "The gradient at Pt is what is left of large parts that cancel.", "At Hf and Zn, a coarser mesh of k-points may change the gradient by up to a quarter, or by 0.04 × 10²¹ V/m² where it is small."]}, "run_times": {"this_property": ["r²SCAN single point with electric field gradients (4 atoms, 13,824 k-points): 3.0 min on 4 vCPUs (Intel Xeon).", "r²SCAN single point with electric field gradients on a coarser k-mesh as a check (4 atoms, 5,202 k-points): 41 s on 4 vCPUs (Intel Xeon).", "r²SCAN single point (4 atoms, 2,800 k-points): 33 s on 4 vCPUs (Intel Xeon).", "Together these used 17 vCPU-minutes."]}}